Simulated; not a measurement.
{"material": "amorphous SiO₂/largely crystalline HfO₂ with an oxide layer of 75% Lu and 25% Ho", "family": "dipole layers between amorphous silica and largely crystalline hafnia", "design": {"dopant": "Ho", "codopant": "Lu", "share": 75}, "added_cations_1e14_per_cm2": {"Ho": 1.81, "Lu": 5.44}, "method": "Learned potentials made this structure. NEP89 quenched the two films, and PET-MAD relaxed them, and then, with every mass set to 25 u, melted the middle of the stack at 5000 K, held it at 3200 K for 4.5 ps, cooled it to 1400 K in 9 ps and then to 100 K, and relaxed it. r²SCAN in our DFT code at 500 eV (PAW, Γ point, dipole correction) then relaxed it for up to 12 steps, towards 0.12 eV/Å. Atoms tagged 0 stayed where the potentials put them, and those tagged 2 moved as one body. The undoped stacks' and crystalline oxides' values were calculated beforehand in our DFT code, with the same PAW files. A threshold shift is the vacuum step of a blank, which is the same stack with a layer of HfO₂, less this stack's. The learned potential is poor for open 4f shells, so it melted Y in place of Ho, and only the DFT relaxation tells the two apart. There Ho is trivalent, with its 4f electrons held in the core, so their levels are left out of the gap.", "check_against_measurements": "This method missed its check: for six elements, differences between mean shifts were 0.32 V off, where 0.25 was allowed and predicting no change gives 0.44. That supports a large change's direction, and not its size. The other quantities are unchecked. No measured shift was compared for Ho. No measured shift was compared for Lu.", "limits": "There is no silicon channel, gate metal or fixed charge, and the layer was put at the interface by hand. The potentials have no explicit long-range electrostatics. PET-MAD's energies favour large dipoles more than r²SCAN's do, so it probably exaggerates differences between layers. The slab's free faces can set its gap. The melt's height is fixed by an assumed volume for each oxide, which the added thickness mostly repeats.", "note": "This is one small glass. Its step scatters from glass to glass by 0.6 to 1.2 V, depending on the layer, so only the mean of many is a prediction. A state's shares are as our DFT code divides it among the atoms, and another division would give other shares.", "caution": "Some of these results are doubtful; see the notes after them.", "zero_of_the_shifts": "The blank only adds HfO₂ to HfO₂, which should shift nothing, yet its vacuum step lies 0.26 ± 0.05 V from that of the stack with no layer, for an unknown cause. So the zero of these shifts is unsure by about that much, and those from the blank were mostly more negative than the measured ones. This layer's mean shift is negative from the blank and positive from the stack with no layer, so the calculation doesn't show which way it moves a threshold.", "threshold_shift_of_all_cells_V": {"mean": -0.136, "standard_error": 0.077, "cells": 128, "mean_from_the_stack_with_no_layer": 0.129}, "r2SCAN": {"vacuum_step_hafnia_less_silica_eV": -0.736, "slab_gap_eV": 4.136, "highest_filled_state_shares": {"O": 0.95, "Si": 0.0, "Hf": 0.05, "Lu": 0.0, "Ho": 0.0}, "lowest_empty_state_shares": {"O": 0.58, "Si": 0.05, "Hf": 0.19, "Lu": 0.15, "Ho": 0.03}, "threshold_shift_V": -0.882, "largest_force_left_eV_per_angstrom": 0.141, "dopants": {"Ho": {"effective_coordination_number": 5.15, "oxygen_bond_angstrom": 2.276, "share_of_its_oxygens_on_Si": 0.22, "share_of_its_oxygens_on_Hf": 1.0}, "Lu": {"effective_coordination_number": 4.71, "oxygen_bond_angstrom": 2.186, "share_of_its_oxygens_on_Si": 0.58, "share_of_its_oxygens_on_Hf": 0.58}}, "Si_O_Si_bridges": 40, "oxygens_on_one_Si": 16, "O_O_bonds": 0}, "structure_from_the_learned_potentials": {"cell_angstrom": [10.5, 10.5, 29.0], "elements": "O O O O Si O Si O O O O O Si O O Si Si Si O Si Si O O O Si O Si O O Si O O O Si O O O O O Si Si O O Si O O O O O Si Si O O O O O O Si Si O Si O O O Si Si O O Si O O Si O O Hf Hf O O O O O O O O O Hf Hf O Hf O Hf Hf Hf Hf O O Hf O Hf O O O O O O O O Hf Hf O Hf Hf Hf O O O Hf O O O O O O Hf O Hf O O O O O O Hf Hf O O O Hf O O O O Hf Hf Lu O O O O Lu O O O O O O O Lu Ho Lu Lu O Lu Ho", "tags": "10110000110111101011100100001110110111110001000101110100000011100101001011211212112221121211122221221211121222221122222121121111121221211112221211111111111111111111", "positions_angstrom": [[3.999, 8.544, 10.047], [8.443, 6.073, 7.811], [4.21, 4.564, 12.772], [3.903, 7.156, 12.866], [9.724, 2.888, 8.292], [2.887, 0.908, 7.996], [4.263, 3.494, 6.964], [10.034, 6.24, 5.801], [0.633, 9.172, 10.223], [10.022, 2.82, 13.715], [4.219, 4.968, 6.297], [10.15, 6.594, 9.982], [3.393, 1.814, 9.305], [4.639, 5.98, 10.553], [0.995, 4.772, 11.458], [7.697, 0.242, 5.822], [3.703, 3.146, 13.405], [8.454, 5.959, 6.177], [6.978, 1.654, 11.502], [3.89, 7.441, 14.546], [4.822, 5.908, 12.159], [3.634, 6.554, 8.159], [2.22, 6.694, 5.995], [5.638, 2.328, 16.848], [1.938, 1.7, 6.91], [7.77, 4.581, 5.587], [6.352, 8.117, 6.081], [4.83, 7.526, 5.937], [7.883, 5.554, 10.353], [5.381, 1.069, 11.59], [8.485, 7.734, 11.863], [3.028, 2.708, 6.208], [8.9, 8.711, 8.856], [9.064, 5.65, 9.243], [8.655, 2.882, 7.104], [9.041, 1.936, 9.535], [6.38, 6.147, 12.452], [2.134, 2.944, 13.148], [2.194, 1.879, 10.367], [8.162, 0.946, 10.521], [7.491, 9.409, 8.465], [9.236, 10.458, 5.378], [0.541, 7.594, 7.896], [0.884, 6.258, 10.951], [6.641, 9.567, 5.349], [3.904, 3.24, 8.556], [10.012, 4.357, 8.927], [7.234, 10.271, 9.851], [6.643, 8.289, 7.664], [3.757, 7.015, 9.67], [7.921, 6.185, 11.9], [0.785, 7.329, 12.241], [7.672, 0.173, 7.456], [9.7, 8.956, 14.297], [0.144, 10.117, 7.663], [0.609, 8.67, 5.494], [5.844, 3.1, 6.793], [0.024, 8.908, 8.744], [0.727, 7.261, 6.295], [7.322, 1.73, 5.27], [8.382, 8.308, 15.108], [4.456, 6.097, 15.308], [2.239, 6.837, 10.298], [1.306, 0.767, 5.738], [0.179, 10.134, 6.033], [5.948, 9.624, 13.847], [0.671, 2.4, 7.711], [8.672, 1.939, 15.758], [3.73, 6.478, 6.562], [7.495, 7.1, 5.535], [4.678, 1.141, 10.133], [7.357, 3.101, 6.176], [8.712, 6.796, 15.578], [10.221, 1.921, 20.094], [7.353, 7.206, 23.302], [0.539, 3.688, 19.499], [0.966, 4.625, 15.461], [8.501, 1.956, 23.73], [6.55, 0.496, 14.468], [8.827, 3.707, 21.917], [4.863, 1.983, 19.992], [7.231, 8.955, 19.841], [3.251, 5.452, 23.728], [0.853, 3.703, 21.724], [0.814, 8.955, 23.683], [0.943, 0.346, 19.487], [5.63, 4.136, 15.966], [8.502, 8.954, 23.73], [4.09, 3.839, 19.405], [6.102, 3.708, 21.718], [10.484, 2.803, 15.822], [3.657, 8.785, 18.278], [0.888, 7.337, 19.5], [7.353, 3.706, 23.304], [3.257, 8.959, 23.727], [6.06, 8.957, 23.672], [4.693, 8.958, 22.197], [4.598, 1.997, 12.642], [9.944, 8.956, 22.208], [3.256, 1.956, 23.726], [10.276, 5.532, 19.973], [3.572, 3.706, 21.909], [10.103, 3.976, 17.637], [2.056, 1.876, 18.727], [4.786, 8.949, 20.063], [3.577, 7.206, 21.917], [2.285, 4.546, 19.514], [4.692, 1.958, 22.197], [7.356, 0.205, 23.304], [0.812, 1.957, 23.685], [9.944, 1.957, 22.209], [2.106, 3.704, 23.307], [6.047, 0.186, 19.606], [2.375, 7.055, 18.137], [8.825, 7.209, 21.912], [6.056, 5.457, 23.674], [2.106, 7.206, 23.308], [6.103, 7.204, 21.716], [0.855, 7.209, 21.723], [5.01, 5.467, 20.038], [3.576, 0.209, 21.91], [2.094, 9.138, 19.598], [2.393, 7.585, 15.154], [2.111, 0.206, 23.309], [2.75, 9.914, 16.876], [8.748, 9.015, 18.497], [7.115, 8.503, 14.09], [7.733, 0.477, 18.573], [4.658, 8.91, 14.585], [0.808, 5.46, 23.676], [5.018, 10.454, 17.892], [8.498, 5.459, 23.727], [4.69, 5.456, 22.199], [6.119, 7.223, 19.548], [6.06, 1.959, 23.671], [3.929, 4.183, 17.449], [10.215, 7.479, 17.844], [8.842, 5.773, 17.313], [10.084, 8.931, 20.074], [8.829, 0.206, 21.918], [0.855, 0.205, 21.728], [6.104, 0.205, 21.718], [9.966, 8.992, 12.224], [9.94, 5.459, 22.203], [0.293, 4.804, 13.409], [5.448, 10.066, 12.312], [5.076, 7.45, 17.92], [8.87, 5.293, 12.823], [3.915, 3.093, 15.009], [7.07, 0.826, 16.601], [9.245, 0.42, 11.648], [8.152, 9.225, 16.452], [7.885, 6.949, 18.599], [6.636, 3.687, 14.375], [7.179, 4.811, 17.046], [1.282, 1.37, 15.832], [10.416, 10.272, 17.859], [7.856, 2.26, 13.743], [0.89, 9.651, 15.964], [2.518, 8.734, 11.533], [2.602, 5.703, 16.502], [1.261, 10.139, 12.638], [0.96, 1.678, 12.004], [3.471, 1.545, 16.866]]}, "structure_after_r2SCAN": {"cell_angstrom": [10.5, 10.5, 29.0], "elements": "O O O O Si O Si O O O O O Si O O Si Si Si O Si Si O O O Si O Si O O Si O O O Si O O O O O Si Si O O Si O O O O O Si Si O O O O O O Si Si O Si O O O Si Si O O Si O O Si O O Hf Hf O O O O O O O O O Hf Hf O Hf O Hf Hf Hf Hf O O Hf O Hf O O O O O O O O Hf Hf O Hf Hf Hf O O O Hf O O O O O O Hf O Hf O O O O O O Hf Hf O O O Hf O O O O Hf Hf Lu O O O O Lu O O O O O O O Lu Ho Lu Lu O Lu Ho", "tags": "10110000110111101011100100001110110111110001000101110100000011100101001011211212112221121211122221221211121222221122222121121111121221211112221211111111111111111111", "positions_angstrom": [[4.023, 8.763, 9.849], [8.443, 6.073, 7.811], [4.111, 4.871, 12.62], [3.997, 7.466, 12.712], [9.724, 2.888, 8.292], [2.887, 0.908, 7.996], [4.263, 3.494, 6.964], [10.034, 6.24, 5.801], [0.659, 9.223, 10.197], [10.139, 2.917, 13.491], [4.219, 4.968, 6.297], [10.176, 6.662, 9.923], [3.417, 1.81, 9.279], [4.787, 6.262, 10.465], [1.109, 4.886, 11.213], [7.697, 0.242, 5.822], [3.724, 3.399, 13.211], [8.454, 5.959, 6.177], [7.034, 1.785, 11.376], [3.916, 7.752, 14.391], [4.87, 6.16, 12.072], [3.634, 6.554, 8.159], [2.22, 6.694, 5.995], [5.61, 2.738, 16.694], [1.938, 1.7, 6.91], [7.77, 4.581, 5.587], [6.352, 8.117, 6.081], [4.83, 7.526, 5.937], [7.912, 5.576, 10.334], [5.416, 1.276, 11.459], [8.634, 7.619, 11.934], [3.028, 2.708, 6.208], [8.9, 8.719, 8.869], [9.095, 5.669, 9.233], [8.655, 2.882, 7.104], [9.069, 1.935, 9.508], [6.422, 6.266, 12.434], [2.167, 3.143, 12.922], [2.269, 1.741, 10.396], [8.182, 0.95, 10.478], [7.491, 9.409, 8.465], [9.236, 10.458, 5.378], [0.541, 7.594, 7.896], [0.98, 6.398, 10.829], [6.641, 9.567, 5.349], [3.904, 3.24, 8.556], [10.012, 4.357, 8.927], [7.232, 10.274, 9.845], [6.643, 8.289, 7.664], [3.826, 7.209, 9.581], [7.949, 6.142, 11.895], [0.855, 7.378, 12.176], [7.672, 0.173, 7.456], [9.69, 9.158, 14.191], [0.144, 10.117, 7.663], [0.609, 8.67, 5.494], [5.844, 3.1, 6.793], [0.024, 8.908, 8.744], [0.727, 7.261, 6.295], [7.322, 1.73, 5.27], [8.291, 8.6, 14.901], [4.44, 6.391, 15.124], [2.328, 7.046, 10.247], [1.306, 0.767, 5.738], [0.179, 10.134, 6.033], [5.931, 9.938, 13.678], [0.671, 2.4, 7.711], [8.602, 2.413, 15.464], [3.73, 6.478, 6.562], [7.495, 7.1, 5.535], [4.785, 1.231, 9.981], [7.357, 3.101, 6.176], [8.538, 7.077, 15.361], [10.103, 2.373, 19.732], [7.235, 7.681, 22.936], [0.449, 4.13, 19.167], [1.005, 4.84, 15.219], [8.383, 2.432, 23.363], [6.486, 0.853, 14.208], [8.709, 4.183, 21.55], [4.723, 2.42, 19.644], [7.114, 9.421, 19.487], [3.133, 5.928, 23.361], [0.735, 4.179, 21.358], [0.696, 9.431, 23.316], [0.795, 0.791, 19.106], [5.592, 4.522, 15.791], [8.384, 9.43, 23.364], [4.015, 4.285, 19.106], [5.984, 4.184, 21.351], [10.47, 3.067, 15.649], [3.587, 9.22, 17.943], [0.791, 7.815, 19.148], [7.236, 4.182, 22.937], [3.139, 9.435, 23.36], [5.943, 9.433, 23.305], [4.575, 9.434, 21.83], [4.662, 2.331, 12.391], [9.827, 9.432, 21.841], [3.138, 2.432, 23.36], [10.15, 5.989, 19.574], [3.454, 4.182, 21.543], [10.022, 4.367, 17.337], [1.894, 2.316, 18.313], [4.683, 9.412, 19.714], [3.459, 7.682, 21.55], [2.192, 4.99, 19.102], [4.574, 2.434, 21.83], [7.238, 0.68, 22.937], [0.694, 2.433, 23.318], [9.826, 2.433, 21.842], [1.988, 4.18, 22.94], [5.972, 0.65, 19.251], [2.299, 7.492, 17.85], [8.708, 7.685, 21.545], [5.938, 5.932, 23.308], [1.988, 7.682, 22.941], [5.985, 7.68, 21.349], [0.737, 7.684, 21.357], [4.888, 5.949, 19.689], [3.458, 0.684, 21.544], [1.982, 9.618, 19.214], [2.398, 7.902, 14.928], [1.993, 0.681, 22.942], [2.755, 10.308, 16.503], [8.639, 9.454, 18.159], [7.133, 8.847, 13.77], [7.688, 0.92, 18.251], [4.699, 9.196, 14.473], [0.691, 5.936, 23.309], [4.962, 10.876, 17.547], [8.381, 5.934, 23.36], [4.572, 5.931, 21.832], [6.024, 7.68, 19.203], [5.942, 2.434, 23.304], [3.868, 4.568, 17.153], [10.132, 7.923, 17.493], [8.77, 6.148, 17.134], [9.984, 9.418, 19.713], [8.711, 0.682, 21.551], [0.737, 0.681, 21.361], [5.986, 0.681, 21.351], [10.005, 9.008, 12.177], [9.822, 5.935, 21.836], [0.442, 4.86, 13.166], [5.336, 10.288, 12.164], [5.004, 7.892, 17.563], [8.79, 5.041, 12.733], [3.911, 3.312, 14.803], [7.014, 1.267, 16.283], [9.257, 0.398, 11.576], [7.959, 9.574, 16.167], [7.812, 7.397, 18.34], [6.505, 4.045, 14.17], [7.102, 5.197, 16.906], [1.277, 1.666, 15.489], [10.326, 10.703, 17.447], [7.899, 2.841, 13.436], [0.912, 9.997, 15.608], [2.608, 8.959, 11.428], [2.519, 6.053, 16.301], [1.282, 10.192, 12.686], [0.953, 1.709, 12.025], [3.44, 1.932, 16.594]]}, "notes_on_the_results": {"known_limit": "Where our DFT code holds a lanthanide's 4f shell in the core, it uses pslibrary's PAW files with an added f projector. That projector was set by agreement with VASP, so a repeat in VASP isn't wholly independent. "}, "run_times": ["melt and quench of 2 cells with the learned potential PET-MAD, 64 runs (164 atoms): 2,231 to 6,120 s each on 4 vCPUs (AMD EPYC, Intel Xeon).", "r²SCAN relaxation in our DFT code, 128 runs (164 atoms): 119 to 1,340 s each on 16 vCPUs (AMD EPYC, Intel Xeon).", "HSE06 single point in our DFT code, 4 runs (164 atoms): 562 to 1,025 s each on 16 vCPUs (AMD EPYC, Intel Xeon)."]}